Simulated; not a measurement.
{"formula": "V3BO6", "space_group": "Pnma", "property": "orbital make-up of the electronic states", "method": {"name": "r²SCAN+U (U = 1 eV on V), with Löwdin's projections of the states", "program": "our DFT code", "known_error": "In our tests on eleven compounds of Cr to Ni, VASP's U, which acts on other orbitals than our DFT code's, gave the d states 1 to 9 points more of the valence edge, in one made the lowest empty state another band's, and moved the d states' centre up by up to 0.4 eV and the anion's p down by up to 0.6 in the five where those were compared, while another choice of orbitals often changes a share by 10 to 60% of itself."}, "notes": ["Our DFT code projects the states on free atoms' orbitals, made orthogonal by Löwdin's method, and our own script averages over energy, so counts and shares are approximate.", "A shell's centre is the mean energy of the middle 80% of its filled states, over all its element's atoms, and its marks are the means around their 10% and 90% points. Its count includes its share of the bonds, so a formally empty shell has one too.", "What a shell has below the lowest energy that is counted, as in the 2s bands of N, O and F, is left out, so its count can be short.", "Energies are from the valence-band top, and states are counted down to −12 eV. A shell may have gaps between its marks, so its centre is a mean and needn't be a level. Weight in a distant band can pull a mark far out, and the centre too.", "The U lowers the filled states of the shell that it acts on and raises the empty ones, so these figures depend on its size.", "The shares of the highest filled and the lowest empty state are means over any states that are degenerate with them. Those within 0.3 eV can differ, since a flatter band nearby can outweigh that state.", "The rest of the states lies in shells that aren't named, such as most elements' outer s, or in no orbital, as between the atoms. Most metals' empty p shells aren't projected on, so their neighbours' counts and shares take in part of that weight.", "The remaining notes are on the crystal's structure and ground state.", "In our tests on oxides, the gap in r²SCAN with a U missed measured ones by 0.5 eV on average, and was about as often too wide as too narrow.", "r²SCAN+U can choose the wrong magnetic order, or give one to a crystal that really has none."], "caution": "The crystal's structure or ground state is in some doubt; see the notes after the results.", "structure": {"cell": {"a": 10.179, "b": 8.575, "c": 4.427}, "sites": [["V", "4c", 0.0913, 0.25, 0.0347], ["V", "8d", 0.1295, 0.5693, 0.526], ["B", "4c", 0.2786, 0.25, 0.5952], ["O", "4c", 0.2752, 0.25, 0.273], ["O", "4c", 0.4128, 0.25, 0.7316], ["O", "8d", 0.0311, 0.0828, 0.2696], ["O", "8d", 0.2126, 0.1104, 0.7384]], "relaxed_in": "r²SCAN+U (U = 1 eV on V)", "starting_structure": "a calculated one from the Materials Project"}, "values": {"filled_shells": {"V 3d": {"electrons_per_atom": 3.1, "centre_eV": -2.58, "lower_mark_eV": -6.5, "upper_mark_eV": -0.4}, "B 2p": {"electrons_per_atom": 0.9, "centre_eV": -7.57, "lower_mark_eV": -8.4, "upper_mark_eV": -5.8}, "O 2p": {"electrons_per_atom": 5.0, "centre_eV": -5.13, "lower_mark_eV": -8.0, "upper_mark_eV": -3.3}}, "shares_within_0.3_eV_of_the_valence_band_top_percent": {"V 3d": 80, "O 2p": 18, "the rest": 1}, "shares_within_0.3_eV_of_the_conduction_band_bottom_percent": {"V 3d": 93, "O 2p": 5, "the rest": 2}, "shares_of_the_highest_filled_state_percent": {"V 3d": 78, "O 2p": 21, "the rest": 1}, "shares_of_the_lowest_empty_state_percent": {"V 3d": 94, "O 2p": 4, "the rest": 2}, "other_spins_edge_below_the_valence_band_top_eV": 2.78, "other_spins_edge_above_the_conduction_band_bottom_eV": 1.4, "top_and_bottom_have_opposite_spins": false}, "ground_state": {"method": "r²SCAN+U", "program": "our DFT code", "energy_above_hull_meV_per_atom": 0, "magnetic_order": "ferromagnetic"}, "notes_on_the_results": {"notes": ["The remaining notes are on the crystal's structure and ground state.", "The gap depends on the magnetic order: on the k-points of the final runs in r²SCAN+U, an order with opposed spins at +2.4 meV per V has a gap about 0.4 eV wider than the given order's.", "The electrons with a U may settle in several states, and this is the lowest that a search found in this cell."]}, "run_times": {"this_property": ["Our DFT code, r²SCAN+U single point with density of states (40 atoms, 84 k-points, 546-point k-mesh for the density of states, spin-polarised): 2.9 min on 16 vCPUs (AMD EPYC)."]}}